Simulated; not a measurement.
{"formula": "SeO2", "space_group": "Pmc2_1", "property": "Seebeck coefficient against doping and temperature", "of": {"carriers": "holes"}, "method": {"name": "Boltzmann equation at a constant relaxation time, on r²SCAN's bands with spin–orbit coupling and without rVV10", "program": "The DFT code and BoltzTraP2 26.3.1"}, "notes": ["BoltzTraP2 interpolated the bands from 265 k-points that symmetry leaves distinct, and misses further points near the edges by about 1 meV.", "Each mass is that of one parabolic band with as many holes and the same conductivity or Seebeck coefficient.", "The values without an axis are for grains of all orientations side by side.", "While one sign of carrier conducts, the coefficient depends on how the relaxation time changes with energy, and not on its length. The second set of values has scattering in proportion to the density of states, which in doped crystals missed measurements by more, nearly always falling short, and sometimes had the wrong sign.", "Doping only moves the Fermi level in the static crystal's bands, which is crude at 10²¹ per cm³. Phonon drag and polarons are left out, and whether the crystal can be so doped or so heated isn't calculated.", "The remaining notes are on the crystal's structure and ground state.", "The gap in r²SCAN+rVV10 is typically 20 to 30% too narrow, by our tests."], "caution": "Some of these results are doubtful; see the notes after them.", "structure": {"cell": {"a": 5.082, "b": 4.487, "c": 7.329}, "sites": [["Se", "2a", 0, 0.1265, 0], ["Se", "2b", 0.5, 0.2542, 0.3788], ["O", "2a", 0, 0.2679, 0.205], ["O", "2b", 0.5, 0.3906, 0.9222], ["O", "4c", 0.2506, 0.1493, 0.5427]], "relaxed_in": "r²SCAN+rVV10", "starting_structure": "a calculated one from the Materials Project"}, "values": {"net_doping_per_cm3": [1e+18, 1e+19, 1e+20, 1e+21], "seebeck_coefficient_microvolt_per_K": {"300 K": [627, 430, 238, 91], "600 K": [735, 536, 341, 166], "900 K": [799, 601, 404, 217]}, "seebeck_coefficient_with_scattering_by_density_of_states_microvolt_per_K": {"300 K": [567, 369, 180, 33], "600 K": [658, 460, 264, 88], "900 K": [718, 520, 323, 136]}, "seebeck_coefficient_by_axis_microvolt_per_K": {"a": {"300 K": [606, 408, 215, 59], "600 K": [698, 500, 304, 131], "900 K": [780, 582, 385, 208]}, "b": {"300 K": [647, 449, 256, 105], "600 K": [756, 558, 362, 183], "900 K": [820, 621, 424, 235]}, "c": {"300 K": [634, 436, 245, 100], "600 K": [743, 545, 349, 172], "900 K": [797, 599, 402, 211]}}, "conductivity_over_relaxation_time_1e18_per_ohm_m_s": {"300 K": [0.0098, 0.098, 0.96, 8.0], "600 K": [0.0079, 0.079, 0.78, 6.8], "900 K": [0.0063, 0.063, 0.62, 5.7]}, "conductivity_over_relaxation_time_by_axis_1e18_per_ohm_m_s": {"a": {"300 K": [0.0097, 0.097, 0.92, 5.8], "600 K": [0.0061, 0.061, 0.59, 4.3], "900 K": [0.0042, 0.042, 0.41, 3.5]}, "b": {"300 K": [0.0057, 0.057, 0.58, 5.8], "600 K": [0.0054, 0.054, 0.54, 5.2], "900 K": [0.0048, 0.048, 0.48, 4.5]}, "c": {"300 K": [0.014, 0.14, 1.4, 12], "600 K": [0.012, 0.12, 1.2, 11], "900 K": [0.0098, 0.098, 0.97, 9.0]}}, "fermi_level_below_the_valence_band_top_eV": {"300 K": [-0.12, -0.06, 0.0, 0.11], "600 K": [-0.31, -0.19, -0.07, 0.07], "900 K": [-0.53, -0.35, -0.17, 0.02]}, "conductivity_mass_in_electron_masses": {"300 K": [2.9, 2.9, 2.9, 3.5], "600 K": [3.6, 3.6, 3.6, 4.1], "900 K": [4.5, 4.5, 4.6, 5.0]}, "seebeck_mass_in_electron_masses": {"300 K": [2.8, 2.8, 2.8, 3.2], "600 K": [3.2, 3.2, 3.3, 3.6], "900 K": [3.6, 3.6, 3.6, 3.7]}, "highest_power_factor_over_relaxation_time_1e10_W_per_m_K2_s": {"300 K": 6.9, "600 K": 19, "900 K": 27}, "doping_at_that_power_factor_per_cm3": {"300 K": 5e+20, "600 K": 1e+21, "900 K": 1e+21}, "seebeck_coefficient_at_that_power_factor_microvolt_per_K": {"300 K": 127, "600 K": 166, "900 K": 217}, "gap_of_these_bands_eV": 4.14}, "ground_state": {"method": "r²SCAN+rVV10", "program": "dft", "energy_above_hull_meV_per_atom": 0, "magnetic_order": "none"}, "notes_on_the_results": {"notes": ["The bands have a gap of 4.14 eV, against a gap of 4.17 eV without spin–orbit coupling.", "Within 0.3 eV of their top, the valence bands have maxima at the zone-boundary point k = (0.5, 0, 0) (one valley) and at the zone-boundary point k = (0.5, 0, 0) (one valley, 0.24 eV lower). Here k is in the reciprocal axes of the conventional cell. Valleys with a barrier of under 15 meV between them count as one.", "The highest power factor is sought among the dopings of 10¹⁷ to 10²¹ per cm³ that give the coefficient the carriers' own sign, and leave the Fermi level within 0.5 eV of the gap. At 600 and 900 K it is still rising at one of those limits."], "on_the_method": {"known_error": "In our only tests with gaps over 1 eV in r²SCAN, on three oxides and TiCoSb, whose gaps reach 2.2 eV, it fell short of all 14 measured coefficients, typically by a third."}}, "run_times": {"this_property": ["r²SCAN single point, 2 runs (12 atoms): 5 s (72 k-points) and 14 s (240 k-points) on 4 vCPUs.", "r²SCAN single point with band energies, 2 runs (12 atoms, 72 k-points): 13 s (bands at 91 k-points) and 14 s (bands at 21 k-points) on 4 vCPUs.", "r²SCAN+SOC single point with band energies, 3 runs (12 atoms, 72 k-points): from 23 s (bands at 54 k-points) to 29 s (bands at 157 k-points) on 16 vCPUs (AMD EPYC), summing to 79 s.", "BoltzTraP2, band interpolation and Boltzmann transport (12 atoms, 26 bands, 265 irreducible k-points): 8 s on 4 vCPUs (AMD EPYC).", "BoltzTraP2, band interpolation and search for valleys (12 atoms, 26 bands, 265 irreducible k-points): 4 s on 4 vCPUs (AMD EPYC).", "Together these used 25 vCPU-minutes."]}}